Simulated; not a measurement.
{"formula": "Y2NiF8", "space_group": "C2/m", "property": "dielectric response", "method": {"name": "r²SCAN+U (U = 2.4 eV on Ni) finite displacements for the vibrations and the Born charges, by forces and Berry phases, and HSE06 perturbation theory for the electronic permittivity, at 0 K, in its magnetic order", "program": "dft", "known_error": "In our tests of this method on magnetic insulators in which HSE06 gave a value, most of them with a U, the electronic permittivity was typically 5% from the measured one (12 crystals, whose mean errors reached 10%), and the static one typically 7% (15, many measured at room temperature, whose mean errors reached 21%)."}, "notes": ["Perturbation theory here doesn't take r²SCAN with spin, so the electronic permittivity is HSE06's, on the same structure.", "The indices and the reflectance, at normal incidence, hold well below the gap and above the vibrations, and the polarisability is by Clausius and Mossotti's relation. A single permittivity is a mean over directions, and the single index and the reflectance follow from the mean electronic permittivity. The principal indices are listed lowest first, and the birefringence is their spread.", "Tensors have x along a and y in the plane of a and b, and a Born tensor is that of the atom at its site's listed position, with a row for each direction of the field. An element's sites are numbered in the structure's order.", "The listed frequencies are harmonic, at Γ and transverse, with each degenerate set given once. Stability away from Γ wasn't calculated.", "The remaining notes are on the crystal's structure and ground state.", "In our tests on five chlorides and bromides, the gap in r²SCAN with a U was up to 1.5 eV too narrow. We have tested no fluoride, whose gap may be several eV too narrow.", "r²SCAN+U can choose the wrong magnetic order, or give one to a crystal that really has none."], "caution": "The crystal's structure or ground state is in some doubt; see the notes after the results.", "structure": {"cell": {"a": 9.441, "b": 7.047, "c": 4.543, "beta": 108.94}, "sites": [["Y", "4i", 0.3243, 0, 0.6192], ["Ni", "2a", 0, 0, 0], ["F", "4i", 0.1325, 0, 0.7566], ["F", "4i", 0.4197, 0, 0.2002], ["F", "8j", 0.1462, 0.1923, 0.2644]], "relaxed_in": "r²SCAN+U (U = 2.4 eV on Ni)", "starting_structure": "a calculated one from the Alexandria database"}, "values": {"static_permittivity": 7.86, "electronic_permittivity": 2.32, "ionic_permittivity": 5.54, "refractive_index": 1.52, "principal_refractive_indices": [1.502, 1.517, 1.549], "birefringence": 0.047, "reflectance_below_the_gap": 0.043, "electronic_polarisability_Å3_per_formula_unit": 10.4, "static_permittivity_tensor": [[6.77, 0, -0.31], [0, 7.53, 0], [-0.31, 0, 9.26]], "electronic_permittivity_tensor": [[2.4, 0, 0], [0, 2.3, 0], [0, 0, 2.26]], "born_charges_e": [{"site": "Y", "mean": 3.7, "tensor": [[3.92, 0, 0], [0, 3.78, 0], [-0.07, 0, 3.41]]}, {"site": "Ni", "mean": 2.21, "tensor": [[2.49, 0, 0], [0, 1.98, 0], [0.12, 0, 2.17]]}, {"site": "F1", "mean": -1.17, "tensor": [[-1.9, 0, 0.46], [0, -0.67, 0], [0.52, 0, -0.94]]}, {"site": "F2", "mean": -1.23, "tensor": [[-1.52, 0, 0.1], [0, -0.7, 0], [0.12, 0, -1.48]]}, {"site": "F3", "mean": -1.2, "tensor": [[-0.88, -0.07, -0.28], [-0.03, -1.7, -0.15], [-0.31, -0.11, -1.04]]}], "infrared_active_frequencies_cm-1": [126, 150, 185, 190, 224, 229, 253, 256, 286, 287, 300, 345, 389, 452, 573], "permittivity_that_each_adds": [0.11, 1.05, 0.95, 0.81, 0.04, 0.33, 0.04, 0.75, 0.06, 0.04, 0.39, 0.12, 0.55, 0.1, 0.19], "other_optical_frequencies_cm-1": [111, 126, 133, 142, 196, 221, 250, 262, 293, 310, 338, 351, 422, 458, 592], "highest_polar_longitudinal_frequency_cm-1": 663}, "ground_state": {"method": "r²SCAN+U", "program": "dft", "energy_above_hull_meV_per_atom": 49, "magnetic_order": "antiferromagnetic", "kind_of_order_is_decided_in_this_method": false}, "notes_on_the_results": {"notes": ["Of the 5.54 that the ions add to the mean permittivity, 1.05 comes from the vibration at 150 cm⁻¹ (kinetic energy 72% F and 26% Y), 0.95 from that at 185 cm⁻¹ (77% F, 13% Y and 10% Ni) and 0.81 from that at 190 cm⁻¹ (88% F). The lowest vibration that adds 0.1 or more is at 126 cm⁻¹ (84% F), and adds 0.11. The polar vibrations' mean frequency, weighted by what each adds and taken over inverse squares, is 203 cm⁻¹.", "The lowest optical vibration's kinetic energy is 83% F and 17% Y, and the highest one's 96% F.", "The structure's symmetry forbids piezoelectricity.", "For comparison, the crystal was relaxed again and calculated wholly in PBEsol, with a U of 6.2 eV on Ni. Its volume there is 0.6% smaller. Its gap on the k-mesh is then 5.46 eV. That gives a mean electronic permittivity of 2.54 and a static one of 8.69, with the lowest vibration at 105 cm⁻¹. That relaxation, and any run in PBEsol with phonons or Berry phases, count in this record's times, but not in its values.", "The remaining notes are on the crystal's structure and ground state.", "The magnetic order is undecided, since the lowest states are too close to rank with confidence.", "The gap depends on the order: in r²SCAN+U and on the same k-points, another state, with a net moment of 2.0 μB per formula unit, has a gap that is 0.06 eV narrower."]}, "run_times": {"this_property": ["r²SCAN+U finite-difference Γ-point phonons with their ground state (22 atoms, 32 k-points, spin-polarised): 2.9 min on 16 vCPUs (Intel Xeon).", "r²SCAN+U single point with Berry-phase polarisation, 21 runs (22 atoms, 60 k-points, spin-polarised): 5 to 36 s each on 16 vCPUs, summing to 6.5 min.", "HSE06 single point (22 atoms, 12 k-points, spin-polarised): 11 s on 16 vCPUs (AMD EPYC).", "HSE06 DFPT permittivity and Born charges with their ground state (22 atoms, 12 k-points, further k-points of its own for the field's response, spin-polarised): 2.9 min on 16 vCPUs (AMD EPYC).", "PBEsol+U single point (22 atoms, 32 k-points, spin-polarised): 14 s on 4 vCPUs (AMD EPYC).", "PBEsol+U single point (22 atoms, 128 k-points, spin-polarised): 12 s on 16 vCPUs (AMD EPYC).", "PBEsol+U relaxation (22 atoms, 32 k-points, spin-polarised, 5 steps): 11 s on 16 vCPUs (AMD EPYC).", "PBEsol+U single point with band energies, 3 runs (22 atoms, 128 k-points, spin-polarised): from 14 s (bands at 20 k-points) to 23 s (bands at 100 k-points) on 16 vCPUs (AMD EPYC), summing to 57 s.", "PBEsol+U DFPT Γ-point phonons, permittivity and Born charges with their ground state (22 atoms, 32 k-points, further k-points of its own for the field's response, spin-polarised): 55 s on 16 vCPUs (AMD EPYC).", "Together these used 4.0 vCPU-hours."]}}